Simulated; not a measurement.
{"material": "amorphous SiO₂/largely crystalline HfO₂ with an oxide layer of C, at 10.9×10¹⁴ cations/cm²", "family": "thinner and thicker dipole layers between amorphous silica and largely crystalline hafnia", "design": {"dopant": "C", "codopant": null, "share": 50, "cations": 12}, "added_cations_1e14_per_cm2": {"C": 10.88}, "method": "Learned potentials made this structure. NEP89 quenched the two films, and PET-MAD relaxed them, and then, with every mass set to 25 u, melted the middle of the stack at 5000 K, held it at 3200 K for 4.5 ps, cooled it to 1400 K in 9 ps and then to 100 K, and relaxed it. r²SCAN at 500 eV (PAW, Γ point, dipole correction) then relaxed it for up to 12 steps, towards 0.12 eV/Å. Atoms tagged 0 stayed where the potentials put them, and those tagged 2 moved as one body. The undoped stacks' and crystalline oxides' values were calculated beforehand in the DFT code, with the same PAW files. A threshold shift is the vacuum step of a blank, which is the same stack with a layer of HfO₂, less this stack's. In trials with C alone, at eight cations a cell, no chain of bonds joined the silica to the hafnia in 12 of 16 cells. The shift of such a cell is that of two separate faces with the oxide between them, and not of a bonded gate stack. About half of the carbon was free CO₂. The blank's layer has as many cations as this one. What HSE06 adds to the blank is taken from a blank with eight. No cell was tested for whether bonds still join the silica to the hafnia.", "check_against_measurements": "At this dose the method failed its check. With La, Al and Y, mean shifts from the blank were 0.37 V off, where predicting no shift gives 0.29, though the three came out in the measured order. From the stack with no layer, which wasn't the check's zero, they were 0.20 V off. The measured values were interpolated or scaled from other doses, and the other elements and quantities are unchecked at this one. No measured shift was compared for C.", "limits": "There is no silicon channel, gate metal or fixed charge, and the layer was put at the interface by hand. The potentials have no explicit long-range electrostatics. PET-MAD's energies favour large dipoles more than r²SCAN's do, so it probably exaggerates differences between layers. The slab's free faces can set its gap. The melt's height is fixed by an assumed volume for each oxide, which the added thickness mostly repeats.", "note": "This is one small glass. Its step scatters from glass to glass by 0.6 to 1.2 V, depending on the layer, so only the mean of many is a prediction. A state's shares are as the DFT code divides it among the atoms, and another division would give other shares.", "zero_of_the_shifts": "The blank only adds HfO₂ to HfO₂, which should shift nothing, yet its vacuum step lies 0.41 ± 0.05 V from that of the stack with no layer, for an unknown cause. So the zero of these shifts is unsure by about that much, and those from the blank were mostly more negative than the measured ones.", "r2SCAN": {"vacuum_step_hafnia_less_silica_eV": 0.067, "slab_gap_eV": 2.973, "highest_filled_state_shares": {"O": 0.93, "Si": 0.06, "Hf": 0.0, "C": 0.01}, "lowest_empty_state_shares": {"O": 0.45, "Si": 0.06, "Hf": 0.0, "C": 0.49}, "threshold_shift_V": -2.049, "largest_force_left_eV_per_angstrom": 2.093, "dopants": {"C": {"effective_coordination_number": 2.07, "oxygen_bond_angstrom": 1.173, "share_of_its_oxygens_on_Si": 0.04, "share_of_its_oxygens_on_Hf": 0.16}}, "Si_O_Si_bridges": 47, "oxygens_on_one_Si": 2, "O_O_bonds": 0}, "structure_from_the_learned_potentials": {"cell_angstrom": [10.5, 10.5, 32.0], "elements": "O O O O Si O Si O O O O O Si O O Si Si Si O Si Si O O O Si O Si O O Si O O O Si O O O O O Si Si O O Si O O O O O Si Si O O O O O O Si Si O Si O O O Si Si O O Si O O Si O O Hf Hf O O O O O O O O O Hf Hf O Hf O Hf Hf Hf Hf O O Hf O Hf O O O O O O O O Hf Hf O Hf Hf Hf O O O Hf O O O O O O Hf O Hf O O O O O O Hf Hf O O O Hf O O O O Hf Hf C O O C O O O O O O C O O C O C C O O O O O O O C O O C O O C O C O C C", "tags": "101100001101111010111001000011101101111100010001011101000000111001010010112112121122211212111222212212111212222211222221211211111212212111122212111111111111111111111111111111111111", "positions_angstrom": [[3.112, 8.118, 10.214], [8.443, 6.073, 7.679], [1.178, 0.65, 17.669], [5.171, 10.409, 11.468], [9.724, 2.888, 8.16], [2.887, 0.908, 7.865], [4.263, 3.494, 6.833], [10.034, 6.24, 5.669], [0.863, 9.371, 9.874], [0.536, 0.19, 14.672], [4.219, 4.968, 6.166], [8.656, 6.141, 10.321], [3.798, 1.707, 8.931], [5.012, 6.166, 10.183], [1.386, 5.757, 13.088], [7.697, 0.242, 5.69], [3.682, 2.828, 11.717], [8.454, 5.959, 6.046], [6.974, 1.776, 10.847], [2.493, 5.34, 12.039], [5.263, 5.366, 11.583], [3.634, 6.554, 8.028], [2.22, 6.694, 5.863], [9.156, 2.068, 9.472], [1.938, 1.7, 6.778], [7.77, 4.581, 5.456], [6.352, 8.117, 5.95], [4.83, 7.526, 5.805], [7.483, 4.052, 9.31], [6.114, 0.534, 10.289], [8.566, 3.811, 11.617], [3.028, 2.708, 6.077], [8.925, 8.764, 8.786], [8.637, 5.222, 9.01], [8.655, 2.882, 6.973], [5.232, 0.996, 9.016], [6.748, 5.648, 12.124], [4.005, 5.813, 12.542], [2.428, 3.719, 12.051], [8.049, 2.895, 10.363], [7.491, 9.409, 8.333], [9.236, 10.458, 5.246], [0.541, 7.594, 7.764], [1.816, 8.741, 11.001], [6.641, 9.567, 5.218], [3.904, 3.24, 8.425], [10.012, 4.357, 8.795], [6.919, 9.773, 9.78], [6.643, 8.289, 7.532], [3.54, 6.639, 9.646], [8.346, 5.454, 11.78], [3.311, 1.771, 10.497], [7.672, 0.173, 7.324], [0.871, 7.86, 11.916], [0.144, 10.117, 7.531], [0.609, 8.67, 5.363], [5.844, 3.1, 6.662], [0.024, 8.908, 8.612], [0.727, 7.261, 6.164], [7.322, 1.73, 5.138], [0.255, 6.962, 13.198], [5.001, 3.723, 11.425], [2.431, 5.71, 10.431], [1.306, 0.767, 5.606], [0.179, 10.134, 5.901], [3.814, 0.231, 12.212], [0.671, 2.4, 7.579], [9.338, 6.18, 12.789], [3.73, 6.478, 6.43], [7.495, 7.1, 5.404], [3.834, 1.68, 12.897], [7.357, 3.101, 6.044], [0.023, 3.194, 20.986], [2.582, 10.471, 21.198], [7.417, 7.115, 26.434], [0.904, 3.565, 22.765], [0.194, 7.55, 20.945], [8.565, 1.866, 26.862], [5.32, 7.8, 17.803], [8.891, 3.617, 25.049], [2.241, 4.535, 21.654], [10.222, 8.815, 23.132], [3.315, 5.362, 26.859], [0.917, 3.613, 24.856], [0.878, 8.865, 26.814], [1.197, 0.171, 22.69], [1.58, 4.102, 19.762], [8.566, 8.864, 26.862], [6.444, 3.561, 22.578], [6.166, 3.618, 24.849], [3.768, 8.861, 21.671], [3.759, 1.738, 21.369], [1.125, 7.216, 22.788], [7.417, 3.616, 26.435], [3.321, 8.869, 26.858], [6.124, 8.867, 26.803], [4.757, 8.868, 25.329], [4.881, 5.436, 23.157], [10.008, 8.866, 25.34], [3.32, 1.866, 26.858], [0.455, 2.909, 13.739], [3.636, 3.616, 25.041], [10.312, 0.129, 21.211], [5.892, 1.749, 15.267], [2.269, 8.941, 23.124], [3.641, 7.116, 25.049], [7.583, 3.15, 20.976], [4.756, 1.868, 25.328], [7.42, 0.114, 26.435], [0.876, 1.867, 26.817], [10.008, 1.867, 25.341], [2.17, 3.614, 26.439], [6.402, 0.111, 22.691], [2.683, 2.51, 19.844], [8.889, 7.119, 25.044], [6.12, 5.366, 26.806], [2.17, 7.116, 26.44], [6.167, 7.114, 24.847], [0.919, 7.118, 24.855], [7.444, 5.347, 22.645], [3.64, 0.118, 25.042], [4.849, 3.571, 21.253], [7.822, 0.134, 21.081], [2.175, 0.115, 26.44], [5.033, 1.784, 23.146], [8.91, 1.852, 21.524], [2.272, 1.964, 22.761], [1.857, 5.138, 16.106], [7.579, 1.793, 23.079], [0.872, 5.37, 26.807], [2.77, 7.031, 21.665], [8.562, 5.368, 26.858], [4.754, 5.365, 25.331], [4.048, 5.491, 21.083], [6.124, 1.868, 26.802], [5.223, 7.238, 21.14], [0.118, 5.437, 23.197], [6.377, 6.941, 22.786], [7.533, 8.666, 22.642], [8.893, 0.116, 25.049], [0.919, 0.115, 24.86], [6.168, 0.115, 24.849], [9.061, 9.027, 21.404], [10.004, 5.369, 25.334], [9.331, 8.916, 16.705], [5.471, 1.008, 18.303], [8.78, 7.384, 19.977], [4.05, 9.835, 14.955], [7.783, 1.774, 13.924], [3.065, 5.325, 19.349], [5.053, 0.076, 21.198], [9.87, 10.437, 12.682], [5.918, 5.312, 19.37], [10.12, 8.535, 17.462], [4.529, 8.236, 18.513], [10.225, 1.853, 23.218], [10.358, 5.76, 19.621], [6.546, 1.423, 18.165], [8.295, 5.665, 17.032], [5.729, 4.787, 18.351], [2.448, 6.114, 15.906], [5.543, 4.273, 17.336], [9.695, 3.23, 15.655], [5.022, 8.912, 23.237], [3.094, 7.063, 15.742], [0.173, 7.715, 14.545], [2.473, 9.965, 11.899], [8.491, 9.356, 16.031], [6.847, 1.78, 14.603], [7.621, 1.831, 18.019], [3.72, 8.694, 19.218], [10.323, 3.083, 14.69], [4.235, 9.745, 13.794], [3.912, 9.893, 16.081], [9.928, 6.807, 20.111], [0.695, 2.895, 17.971], [0.959, 1.76, 17.835], [7.453, 5.022, 14.97], [7.894, 5.347, 15.992], [10.444, 0.033, 13.684]]}, "structure_after_r2SCAN": {"cell_angstrom": [10.5, 10.5, 32.0], "elements": "O O O O Si O Si O O O O O Si O O Si Si Si O Si Si O O O Si O Si O O Si O O O Si O O O O O Si Si O O Si O O O O O Si Si O O O O O O Si Si O Si O O O Si Si O O Si O O Si O O Hf Hf O O O O O O O O O Hf Hf O Hf O Hf Hf Hf Hf O O Hf O Hf O O O O O O O O Hf Hf O Hf Hf Hf O O O Hf O O O O O O Hf O Hf O O O O O O Hf Hf O O O Hf O O O O Hf Hf C O O C O O O O O O C O O C O C C O O O O O O O C O O C O O C O C O C C", "tags": "101100001101111010111001000011101101111100010001011101000000111001010010112112121122211212111222212212111212222211222221211211111212212111122212111111111111111111111111111111111111", "positions_angstrom": [[3.122, 7.99, 10.221], [8.443, 6.073, 7.679], [1.091, 0.962, 18.018], [5.219, 10.383, 11.629], [9.724, 2.888, 8.16], [2.887, 0.908, 7.865], [4.263, 3.494, 6.833], [10.034, 6.24, 5.669], [0.948, 9.385, 9.817], [1.23, 0.228, 14.554], [4.219, 4.968, 6.166], [8.616, 6.104, 10.331], [3.717, 1.732, 8.984], [4.999, 5.998, 10.173], [1.402, 5.84, 13.107], [7.697, 0.242, 5.69], [3.535, 2.742, 11.763], [8.454, 5.959, 6.046], [7.012, 1.722, 10.873], [2.482, 5.288, 12.095], [5.232, 5.225, 11.596], [3.634, 6.554, 8.028], [2.22, 6.694, 5.863], [9.175, 2.042, 9.458], [1.938, 1.7, 6.778], [7.77, 4.581, 5.456], [6.352, 8.117, 5.95], [4.83, 7.526, 5.805], [7.493, 4.004, 9.311], [6.083, 0.501, 10.375], [8.606, 3.758, 11.603], [3.028, 2.708, 6.077], [8.926, 8.787, 8.819], [8.623, 5.202, 9.009], [8.655, 2.882, 6.973], [5.127, 1.002, 9.181], [6.729, 5.495, 12.115], [4.007, 5.742, 12.554], [2.345, 3.675, 12.222], [8.067, 2.843, 10.362], [7.491, 9.409, 8.333], [9.236, 10.458, 5.246], [0.541, 7.594, 7.764], [1.828, 8.665, 10.954], [6.641, 9.567, 5.218], [3.904, 3.24, 8.425], [10.012, 4.357, 8.795], [6.85, 9.76, 9.758], [6.643, 8.289, 7.532], [3.537, 6.515, 9.651], [8.338, 5.388, 11.785], [3.095, 1.846, 10.474], [7.672, 0.173, 7.324], [0.769, 7.775, 11.729], [0.144, 10.117, 7.531], [0.609, 8.67, 5.363], [5.844, 3.1, 6.662], [0.024, 8.908, 8.612], [0.727, 7.261, 6.164], [7.322, 1.73, 5.138], [0.217, 6.999, 13.118], [4.897, 3.596, 11.484], [2.44, 5.579, 10.457], [1.306, 0.767, 5.606], [0.179, 10.134, 5.901], [3.845, 0.057, 12.409], [0.671, 2.4, 7.579], [9.323, 6.124, 12.795], [3.73, 6.478, 6.43], [7.495, 7.1, 5.404], [3.708, 1.575, 12.912], [7.357, 3.101, 6.044], [-0.024, 3.566, 21.226], [2.529, 10.823, 21.473], [7.394, 7.471, 26.706], [0.846, 3.917, 23.031], [0.071, 7.798, 21.282], [8.542, 2.221, 27.134], [5.115, 8.176, 17.958], [8.868, 3.972, 25.321], [2.193, 4.868, 21.904], [10.19, 9.188, 23.388], [3.292, 5.717, 27.132], [0.894, 3.968, 25.128], [0.855, 9.22, 27.087], [1.145, 0.523, 22.958], [1.555, 4.436, 20.02], [8.543, 9.219, 27.134], [6.396, 3.912, 22.826], [6.143, 3.973, 25.121], [3.709, 9.212, 21.956], [3.707, 2.091, 21.634], [1.066, 7.573, 23.075], [7.394, 3.971, 26.708], [3.298, 9.224, 27.13], [6.102, 9.222, 27.075], [4.734, 9.223, 25.601], [4.832, 5.788, 23.419], [9.986, 9.222, 25.612], [3.297, 2.222, 27.13], [0.112, 3.215, 14.288], [3.613, 3.971, 25.313], [10.267, 0.468, 21.461], [6.162, 0.954, 15.327], [2.23, 9.298, 23.398], [3.618, 7.472, 25.321], [7.512, 3.491, 21.196], [4.733, 2.223, 25.6], [7.397, 0.47, 26.707], [0.853, 2.223, 27.089], [9.985, 2.222, 25.613], [2.147, 3.97, 26.711], [6.356, 0.473, 22.953], [2.624, 2.827, 20.074], [8.866, 7.474, 25.316], [6.097, 5.722, 27.078], [2.147, 7.471, 26.712], [6.144, 7.47, 25.119], [0.896, 7.474, 25.127], [7.381, 5.705, 22.869], [3.617, 0.474, 25.314], [4.797, 3.927, 21.495], [7.766, 0.476, 21.372], [2.152, 0.471, 26.712], [4.995, 2.14, 23.396], [8.867, 2.208, 21.749], [2.22, 2.323, 23.01], [1.256, 5.786, 16.292], [7.543, 2.168, 23.318], [0.849, 5.726, 27.079], [2.695, 7.381, 21.936], [8.54, 5.724, 27.13], [4.731, 5.721, 25.603], [3.985, 5.848, 21.364], [6.101, 2.224, 27.074], [5.154, 7.595, 21.406], [0.09, 5.784, 23.477], [6.315, 7.296, 23.054], [7.5, 8.98, 22.865], [8.87, 0.471, 25.321], [0.896, 0.47, 25.132], [6.145, 0.47, 25.121], [9.027, 9.376, 21.652], [9.981, 5.724, 25.606], [9.858, 9.115, 16.735], [6.478, 1.088, 18.66], [8.878, 7.924, 19.983], [3.838, 10.054, 15.112], [8.013, 1.618, 14.086], [3.055, 5.642, 19.604], [5.005, 0.432, 21.453], [10.139, 10.487, 12.897], [6.115, 5.715, 19.727], [10.669, 8.53, 17.323], [4.371, 8.579, 18.739], [10.176, 2.211, 23.467], [10.369, 6.2, 19.71], [7.556, 1.47, 18.869], [7.98, 6.816, 16.92], [6.224, 4.89, 18.886], [2.001, 6.64, 16.042], [6.317, 4.105, 18.016], [9.122, 3.673, 16.01], [4.993, 9.27, 23.498], [2.809, 7.452, 15.834], [0.155, 7.897, 14.362], [2.551, 9.794, 11.92], [9.039, 9.749, 16.199], [7.094, 1.289, 14.71], [8.658, 1.848, 19.04], [3.6, 9.019, 19.499], [9.87, 3.454, 15.145], [4.139, 9.732, 13.999], [3.606, 10.324, 16.186], [9.929, 7.221, 20.246], [0.672, 3.242, 18.174], [0.917, 2.09, 18.142], [7.046, 5.726, 15.102], [7.524, 6.271, 16.007], [10.917, 0.073, 13.74]]}, "run_times": ["melt and quench of 2 cells with the learned potential PET-MAD, 64 runs (180 atoms): 2,877 to 6,051 s each on 4 vCPUs (AMD EPYC, Intel Xeon).", "r²SCAN relaxation, 117 runs (180 atoms): 285 to 1,718 s each on 16 vCPUs (AMD EPYC, Intel Xeon).", "HSE06 single point, 3 runs (180 atoms): 545 to 676 s each on 16 vCPUs (AMD EPYC).", "r²SCAN relaxation, 4 runs (180 atoms): 902 to 1,943 s each on 16 vCPUs (AMD EPYC, Intel Xeon)."]}